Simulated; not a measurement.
{"series": "Exchange of hydroxide, oxide or water for C₂H₅NO₂, to give M(IV) with 2 × glycinate, at a net charge of −2", "what_changes": "the element M", "about": "These values are gathered from the members' own records, and the series may have further members that aren't given here. A pair of members is compared in the methods that have both. The methods disagree on it if two put it in opposite orders, each by more than any stated margin, and it's otherwise too close to tell if one is within that margin. Signs are counted likewise. A percentage is null where the mean size is within the margin. Agreement between methods doesn't show that they're right.", "quantities": [{"quantity": "log₁₀ K of exchange, with 12 outer waters", "methods_and_checks": ["Single points in def2-TZVPD and SMD water, with any CCSD(T) in a local approximation (DLPNO) and near its basis limit, on B3LYP-D4's structures and vibrations of the lowest forms that a learned potential proposed, at 25 °C. Any CCSD(T) has ωB97M-V's outer waters. All methods share their arrangements, which scatter by about 6 kJ/mol a solute, so small differences between members may be chance. We found too few measured constants of this sort to check it. As a rough guide, this is the check of our binding constants. Against 553 binding constants that were measured, or follow from measured constants, ωB97M-V's values with 12 outer waters were 2.5 powers of ten off on average (50% of their mean size), with a mean error of +1.8.", {"for": ["Ti"], "about": "The local approximation can err more for a metal's oxo ions than for other species. On seven such reactions it was within 0.04 eV of canonical CCSD(T) for four, and off by 1.0, 2.2 and 2.3 powers of ten for the rest, the last being for HMnO₄'s pKa with no outer waters, which it puts at −2.0 against the canonical −4.3 (about 50% off)."}], "members": [{"member": "Si", "note": "[Si(C₂H₄NO₂)(OH)₅]²⁻ + C₂H₅NO₂ ⇌ [Si(C₂H₄NO₂)₂(OH)₄]²⁻ + H₂O.", "ωB97M-V": -0.9, "PBE0-D3(BJ)": -2.0, "r²SCAN-D4": -3.8, "CCSD(T)": -0.7}, {"member": "Ti", "note": "[TiO(C₂H₄NO₂)(OH)₃(H₂O)]²⁻ + C₂H₅NO₂ ⇌ [TiO(C₂H₄NO₂)₂(OH)₂]²⁻ + 2 H₂O.", "ωB97M-V": 5.4, "PBE0-D3(BJ)": 6.1, "r²SCAN-D4": 4.5, "CCSD(T)": 6.4}, {"member": "Ge", "note": "[Ge(C₂H₄NO₂)(OH)₅]²⁻ + C₂H₅NO₂ ⇌ [Ge(C₂H₄NO₂)₂(OH)₄]²⁻ + H₂O.", "ωB97M-V": -2.0, "PBE0-D3(BJ)": -2.0, "r²SCAN-D4": -3.8}, {"member": "Hf", "note": "[Hf(C₂H₄NO₂)(OH)₅]²⁻ + C₂H₅NO₂ ⇌ [Hf(C₂H₄NO₂)₂(OH)₄]²⁻ + H₂O.", "ωB97M-V": -0.4, "PBE0-D3(BJ)": -1.1, "r²SCAN-D4": -1.8}], "agreement": {"margin": 0.5, "all methods": {"on_each_member's_sign": {"agree": 3, "disagree": 0, "too_close_to_tell": 1}, "on_each_pair's_order": {"agree": 4, "disagree": 0, "too_close_to_tell": 2}}, "PBE0-D3(BJ) against ωB97M-V": {"on_each_member's_sign": {"agree": 3, "disagree": 0, "too_close_to_tell": 1}, "on_each_pair's_order": {"agree": 4, "disagree": 0, "too_close_to_tell": 2}, "mean_difference": -0.275, "mean_absolute_difference_as_percent_of_the_mean_size": 28.7, "mean_absolute_difference_in_changes_between_members_as_percent_of_their_mean_size": 26.9}, "r²SCAN-D4 against ωB97M-V": {"on_each_member's_sign": {"agree": 3, "disagree": 0, "too_close_to_tell": 1}, "on_each_pair's_order": {"agree": 4, "disagree": 0, "too_close_to_tell": 2}, "mean_difference": -1.75, "mean_absolute_difference_as_percent_of_the_mean_size": 80.5, "mean_absolute_difference_in_changes_between_members_as_percent_of_their_mean_size": 28.2}, "CCSD(T) against ωB97M-V": {"on_each_member's_sign": {"agree": 2, "disagree": 0}, "on_each_pair's_order": {"agree": 1, "disagree": 0}, "mean_difference": 0.6, "mean_absolute_difference_as_percent_of_the_mean_size": 19.0, "mean_absolute_difference_in_changes_between_members_as_percent_of_their_mean_size": 12.7}}}, {"quantity": "log₁₀ K of exchange, with no outer waters", "methods_and_checks": ["Single points in def2-TZVPD and SMD water, with any CCSD(T) in a local approximation (DLPNO) and near its basis limit, on B3LYP-D4's structures and vibrations of the lowest forms that a learned potential proposed, at 25 °C. Each species' form was chosen by ωB97M-V, allowing for outer waters, and so needn't be its lowest without them, or in another method. We found too few measured constants of this sort to check it. As a rough guide, this is the check of our binding constants. Against 553 binding constants that were measured, or follow from measured constants, ωB97M-V's values with no outer waters were 9.3 powers of ten off on average (185% of their mean size), with a mean error of +9.3.", {"for": ["Ti"], "about": "The local approximation can err more for a metal's oxo ions than for other species. On seven such reactions it was within 0.04 eV of canonical CCSD(T) for four, and off by 1.0, 2.2 and 2.3 powers of ten for the rest, the last being for HMnO₄'s pKa with no outer waters, which it puts at −2.0 against the canonical −4.3 (about 50% off)."}], "members": [{"member": "Si", "note": "[Si(C₂H₄NO₂)(OH)₅]²⁻ + C₂H₅NO₂ ⇌ [Si(C₂H₄NO₂)₂(OH)₄]²⁻ + H₂O.", "ωB97M-V": 2.5, "PBE0-D3(BJ)": 3.0, "r²SCAN-D4": 1.7, "LC-ωPBE-D3(BJ)": 3.3, "CCSD(T)": 2.8}, {"member": "Ti", "note": "[TiO(C₂H₄NO₂)(OH)₃(H₂O)]²⁻ + C₂H₅NO₂ ⇌ [TiO(C₂H₄NO₂)₂(OH)₂]²⁻ + 2 H₂O.", "ωB97M-V": 8.6, "PBE0-D3(BJ)": 8.2, "r²SCAN-D4": 6.8, "LC-ωPBE-D3(BJ)": 9.0, "CCSD(T)": 9.6}, {"member": "Ge", "note": "[Ge(C₂H₄NO₂)(OH)₅]²⁻ + C₂H₅NO₂ ⇌ [Ge(C₂H₄NO₂)₂(OH)₄]²⁻ + H₂O.", "ωB97M-V": 1.8, "PBE0-D3(BJ)": 2.3, "r²SCAN-D4": 1.1, "LC-ωPBE-D3(BJ)": 2.3}, {"member": "Hf", "note": "[Hf(C₂H₄NO₂)(OH)₅]²⁻ + C₂H₅NO₂ ⇌ [Hf(C₂H₄NO₂)₂(OH)₄]²⁻ + H₂O.", "ωB97M-V": 3.2, "PBE0-D3(BJ)": 3.4, "r²SCAN-D4": 2.5, "LC-ωPBE-D3(BJ)": 3.3}], "agreement": {"margin": 0.5, "all methods": {"on_each_member's_sign": {"agree": 4, "disagree": 0}, "on_each_pair's_order": {"agree": 5, "disagree": 0, "too_close_to_tell": 1}}, "PBE0-D3(BJ) against ωB97M-V": {"on_each_member's_sign": {"agree": 4, "disagree": 0}, "on_each_pair's_order": {"agree": 5, "disagree": 0, "too_close_to_tell": 1}, "mean_difference": 0.2, "mean_absolute_difference_as_percent_of_the_mean_size": 9.9, "mean_absolute_difference_in_changes_between_members_as_percent_of_their_mean_size": 14.2}, "r²SCAN-D4 against ωB97M-V": {"on_each_member's_sign": {"agree": 4, "disagree": 0}, "on_each_pair's_order": {"agree": 6, "disagree": 0}, "mean_difference": -1.0, "mean_absolute_difference_as_percent_of_the_mean_size": 24.8, "mean_absolute_difference_in_changes_between_members_as_percent_of_their_mean_size": 16.1}, "LC-ωPBE-D3(BJ) against ωB97M-V": {"on_each_member's_sign": {"agree": 4, "disagree": 0}, "on_each_pair's_order": {"agree": 5, "disagree": 0, "too_close_to_tell": 1}, "mean_difference": 0.45, "mean_absolute_difference_as_percent_of_the_mean_size": 11.2, "mean_absolute_difference_in_changes_between_members_as_percent_of_their_mean_size": 10.4}, "CCSD(T) against ωB97M-V": {"on_each_member's_sign": {"agree": 2, "disagree": 0}, "on_each_pair's_order": {"agree": 1, "disagree": 0}, "mean_difference": 0.65, "mean_absolute_difference_as_percent_of_the_mean_size": 11.7, "mean_absolute_difference_in_changes_between_members_as_percent_of_their_mean_size": 11.5}}}, {"quantity": "the product's shortest bond from the centre to that ligand, in Å", "methods_and_checks": ["B3LYP-D4 in C-PCM water, with no outer waters. Each species' form was chosen by ωB97M-V, allowing for outer waters, and so needn't be its lowest without them, or in another method."], "members": [{"member": "Si", "note": "In [Si(C₂H₄NO₂)₂(OH)₄]²⁻.", "B3LYP-D4": 2.011}, {"member": "Ti", "note": "In [TiO(C₂H₄NO₂)₂(OH)₂]²⁻.", "B3LYP-D4": 2.152}, {"member": "Ge", "note": "In [Ge(C₂H₄NO₂)₂(OH)₄]²⁻.", "B3LYP-D4": 2.072}, {"member": "Hf", "note": "In [Hf(C₂H₄NO₂)₂(OH)₄]²⁻.", "B3LYP-D4": 2.317}]}]}